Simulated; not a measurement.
{"property": "XPS core-level shifts at a defect", "host": "germanium", "formula": "Ge", "space_group": "Fd-3m", "defect": "an interstitial F", "symbol": "F_i(+1)", "charge": 1, "series": ["Core-level shifts of F in germanium", "Core-level shifts of the host's atoms around an interstitial guest in germanium"], "method": "Every value is calculated by DFT, and not measured, in the plane-wave PAW program VASP 6.6.1. The cell has 216 sites, on the measured lattice (at 298 K, doi:10.1107/S0021889875010965), with one mean-value k-point, a cutoff of 410 eV, a finer grid for the density than usual and the PAW files F and Ge_GW. The Ge that gets a hole has Ge_d_GW instead, whose d shell is in the valence, both with the hole and without, but not in the relaxation or the table of atoms. The start is the lowest state of this charge in an earlier search of many sites, shapes and spins, in r²SCAN and HSE06. Its relaxation is in the meta-GGA r²SCAN, as a closed shell. That state's bonds, charges and core levels are used to choose at most three atoms, within 5.5 Å of the defect. On that structure, r²SCAN, the screened hybrid HSE06 and the GGA PBEsol give each one's binding energy as the difference of two total energies (ΔSCF), without and with a whole core hole. Its electron leaves the cell, the valence electrons relax, and the atoms and the other core electrons are held. The hole has no spin, and there is no spin–orbit coupling. Such an energy holds a constant of the PAW file, so only its shift is given, from a reference in the same supercell. Our own code aligns each cell with the perfect one by its far atoms' core levels, and takes out the potential of a charged defect's images, as Kumagai and Oba's point charges (Phys. Rev. B 89, 195205) in the crystal's calculated static permittivity. Bader charges are from critic2, with the smooth valence density summed in the whole density's basins, so they can differ from all-electron ones. The warm-ups start from neutral atoms' density, which in a charged cell draws a harmless warning from VASP's mixer (BRMIX).", "definitions": "A positive shift is to a higher binding energy. It's that between two peaks of one sample, with one Fermi level, in the limit of few defects. A defect that moves the Fermi level also moves all the peaks together, which isn't counted. A charged defect's own potential is counted, with no screening by free carriers or by a nearby defect of the other sign. The initial-state part is from the Kohn–Sham core level in the ground state, and the screening part is the rest, which is negative where the electrons screen the hole better than at the reference. The final state is the one that an SCF with a closed shell reached, and there are no satellites, widths or intensities. Few atoms lie beside a dilute defect, so a shift doesn't show that its peak could be seen. A small v is a vacancy.", "lab_check": "This method missed its lab check, whose mark was a mean miss of 25%. On 36 shifts of a host's atom with one or two known bonds changed, r²SCAN's mean miss was 0.63 eV, or 56% of the measured shifts' mean size (59% in HSE06 and 52% in PBEsol). Of the 34 that were measured at 0.3 eV or more, it gave 33 the right sign and 1 almost no shift, but it gave the smaller shift of Si–H in silicon the wrong sign. All are lines of O, C, Si, Ge or As, so no metal's line was checked, and none was measured at a lone defect in a bulk crystal. They are of the same bond at a surface, at an interface or in a film, where its strain, screening and charge differ. Our shift was too large in 13 of the 14 where our defect was charged (mostly O–H), and too small in 15 of the 22 where it was neutral. On 6 shifts between two forms of a guest, mostly in heavily doped or implanted samples, r²SCAN's mean miss was 2.55 eV (89%), with every sign right. Most of that miss is from two shifts in SiO₂ between forms of opposite charge, which it made about 2.5 times too large.", "known_error": "In our tests in r²SCAN, a cell about twice as large moved 35 shifts at 16 charged defects by a mean 0.02 eV (1.5% of their mean size) and at most 0.08, and 12 shifts at 6 neutral ones by a mean 0.04 eV (6%) and at most 0.15, at a deep defect in silicon. A cutoff of 600 eV with harder PAW files for the light elements moved 20 shifts by a mean 0.01 eV (0.7%). Like atoms' core levels in the perfect cells differ by up to 0.04 eV, and mostly by under 0.01, so a shift of under 0.1 eV means little. Searching 61 defects again, with three times the random moves, found a lower state at 7 of their 183 stable charges (4%).", "notes": ["With one k-point, atoms that should be alike beside a deep defect in silicon can differ in their places and shifts, and the most shifted of them is the one given. This host's narrow gap probably gives it the same error."], "lines": [{"line": "F 1s", "atom": "F1", "which": "the defect's own F", "neighbours_in_r²SCAN": "2 Ge at 1.90 Å", "Bader_charge_in_r²SCAN_e": -0.76, "against": "the line of F_i(-1) in the same crystal", "shift_eV": {"r²SCAN": 3.86, "HSE06": 3.99, "PBEsol": 3.54}, "agreement_between_methods": "The three methods agree on the sign. They span 0.45 eV, or 12% of their mean size.", "parts_in_r²SCAN_eV": {"initial_state": 3.41, "screening": 0.45}, "alignment_and_images_included_in_r²SCAN_eV": 0.3, "reference_sites_in_r²SCAN": [{"neighbours": "10 Ge at 2.37 to 2.86 Å", "Bader_charge_e": -0.85}]}, {"line": "Ge 2p", "atom": "Ge3", "which": "the Ge whose bonds the defect changes most, or one of several such, which is on or near a site of its own, 1.9 Å from the nearest part of the defect", "neighbours_in_r²SCAN": "1 F at 1.90 Å and 3 Ge at 2.42 to 2.43 Å", "Bader_charge_in_r²SCAN_e": 0.41, "against": "the line of Ge in the perfect crystal", "note": "With the hole the far atoms feel only part of the charge that they do of a hole in the perfect crystal (75% in PBEsol). So some charge may have fallen towards that hole, or another final state may lie close by, and this shift is less sure.", "shift_eV": {"r²SCAN": 0.95, "HSE06": 1.02, "PBEsol": 0.79}, "agreement_between_methods": "The three methods agree on the sign. They span 0.23 eV, or 25% of their mean size.", "parts_in_r²SCAN_eV": {"initial_state": 0.81, "screening": 0.14}, "alignment_and_images_included_in_r²SCAN_eV": 0.16, "reference_sites_in_r²SCAN": [{"neighbours": "4 Ge at 2.45 Å", "Bader_charge_e": 0.0}]}], "structure_in_r²SCAN": {"shape": "One F lies between the sites, with 2 Ge at 1.90 Å. Of the host's other atoms, these have drawn apart: Ge–Ge from 2.45 to 3.75 Å.", "largest_force_eV_per_Å": 0.04, "triplet_above_the_closed_shell_at_this_structure_and_k_point_eV": 0.73, "nearest_and_most_shifted_atoms": {"columns": "atom, x, y and z (Å from the defect's middle), Bader charge (e), and initial-state shift (eV; F 1s and Ge 2p) from its own site in the perfect crystal, or for one of the defect's own atoms from its reference. The initial-state shifts of Ge are rough here, with the d shell frozen, which has moved them by up to 0.6 eV, or more than their size", "rows": ["F1 0.000 0.000 0.000 -0.76 +3.41", "Ge2 1.288 0.855 1.105 +0.41 +0.85", "Ge3 -0.878 -1.309 -1.062 +0.41 +0.85", "Ge4 -2.047 0.460 -2.240 +0.00 +0.17", "Ge5 -0.484 2.020 2.282 +0.00 +0.17", "Ge6 2.449 1.998 -0.688 -0.01 +0.18", "Ge7 -2.015 -2.465 0.738 -0.01 +0.19", "Ge8 0.942 -2.438 -2.182 -0.02 +0.22", "Ge9 2.413 -0.967 2.225 -0.02 +0.22", "Ge10 -1.890 3.298 0.724 +0.01 +0.27", "Ge11 -3.321 1.866 -0.680 +0.01 +0.27", "Ge12 0.907 3.301 -2.083 +0.01 +0.26", "Ge13 -0.492 1.870 -3.517 +0.01 +0.25", "Ge14 -3.325 -0.929 2.130 +0.01 +0.26", "Ge15 -1.893 0.469 3.563 +0.01 +0.25", "Ge16 2.329 -0.922 -3.521 +0.01 +0.25"]}, "references": {"F_i(-1)": "One F lies between the sites, with 10 Ge at 2.37 to 2.86 Å."}, "primitive_cell_Å": ["0.0000 2.8289 -2.8289", "-2.8285 -2.8288 0.0000", "0.0000 2.8289 2.8289"], "supercell_matrix": [[3, 6, 3], [3, 0, 3], [3, 0, -3]], "nearest_image_Å": 17}, "run_times": ["r²SCAN relaxation in VASP, with core levels and a triplet's single point, 2 runs (217 atoms): 1,288 to 2,688 s each on 16 vCPUs (AMD EPYC).", "r²SCAN relaxation of the perfect cell in VASP, with core levels (216 atoms): 403 s on 16 vCPUs (AMD EPYC).", "r²SCAN single point in VASP, and its Bader charges in critic2, 3 runs (216 to 217 atoms): 897 to 1,195 s each on 16 vCPUs (AMD EPYC).", "r²SCAN single points without a core hole and with each, in VASP, from a semilocal warm-up, 4 runs (216 to 217 atoms): 1,011 to 1,808 s each on 16 vCPUs (AMD EPYC).", "HSE06 single point without a core hole, in VASP, from a semilocal warm-up, 5 runs (216 to 217 atoms): 1,335 to 2,996 s each on 16 vCPUs (AMD EPYC, Intel Xeon).", "HSE06 single point with a core hole, in VASP, from a semilocal warm-up, 4 runs (216 to 217 atoms): 1,688 to 3,893 s each on 16 vCPUs (AMD EPYC).", "PBEsol single points without a core hole and with each, in VASP, from a semilocal warm-up, 4 runs (216 to 217 atoms): 379 to 758 s each on 16 vCPUs (AMD EPYC).", "PBEsol single point without a core hole, in VASP, from a semilocal warm-up (216 atoms): 180 s on 16 vCPUs (AMD EPYC)."]}